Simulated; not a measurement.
{"formula": "MgCu9Sb2", "space_group": "R-3m", "property": "electric field gradients and quadrupole couplings", "method": {"name": "r²SCAN", "program": "dft", "known_error": "In our tests on 74 crystals, 83 quadrupole couplings of various elements lay typically 10% from the measured ones, and within 25% four times in five, though small ones can be far off."}, "notes": ["The gradients are for atoms at rest. Vzz is the tensor's principal value of largest size. A coupling is the size of eQVzz/h, for the isotope's tabulated quadrupole moment Q (Stone, IAEA, INDC(NDS)-0833, 2021). A site's number counts its element's sites in the structure's order.", "Spin–orbit coupling is left out, which can move the gradients at and beside Sb. In our tests it moved some heavy elements' by next to nothing, and Bi's in Bi₂Se₃ by over half."], "caution": "Some of these results are doubtful; see the notes after them.", "structure": {"cell": {"a": 4.951, "c": 24.805}, "sites": [["Mg", "3a", 0, 0, 0], ["Cu", "3b", 0, 0, 0.5], ["Cu", "6c", 0, 0, 0.3325], ["Cu", "18h", 0.1669, 0.8331, 0.2523], ["Sb", "6c", 0, 0, 0.1279]], "relaxed_in": "r²SCAN", "starting_structure": "a calculated one from the Alexandria database"}, "values": {"sites": {"Mg": {"Vzz_1e21_V_per_m2": 0.85, "asymmetry": 0.0, "isotope": "25Mg", "quadrupole_coupling_size_MHz": 4.09, "highest_NQR_line_MHz": 1.23}, "Cu1": {"Vzz_1e21_V_per_m2": -5.01, "asymmetry": 0.0, "Vzz_axis": "along c", "isotope": "63Cu", "quadrupole_coupling_size_MHz": 26.7, "highest_NQR_line_MHz": 13.3}, "Cu2": {"Vzz_1e21_V_per_m2": -4.23, "asymmetry": 0.0, "Vzz_axis": "along c", "isotope": "63Cu", "quadrupole_coupling_size_MHz": 22.5, "highest_NQR_line_MHz": 11.2}, "Cu3": {"Vzz_1e21_V_per_m2": -5.71, "asymmetry": 0.01, "Vzz_axis": "at 46° to its shortest bond (to Cu)", "isotope": "63Cu", "quadrupole_coupling_size_MHz": 30.3, "highest_NQR_line_MHz": 15.2}, "Sb": {"Vzz_1e21_V_per_m2": 3.63, "asymmetry": 0.0, "isotope": "121Sb", "quadrupole_coupling_size_MHz": 47.7, "highest_NQR_line_MHz": 14.3}}}, "ground_state": {"method": "r²SCAN", "program": "dft", "energy_above_hull_meV_per_atom": 142, "magnetic_order": "none"}, "notes_on_the_results": {"notes": ["By Löwdin's projections, Cu1's d orbitals hold 9.80 electrons, and dxy + dx²−y² − (dxz + dyz)/2 − dz² is 0.00, with z along the axis of Vzz; Cu2's d orbitals hold 9.83 electrons, and dxy + dx²−y² − (dxz + dyz)/2 − dz² is +0.03, with z along the axis of Vzz; Cu3's d orbitals hold 9.78 electrons, and dxy + dx²−y² − (dxz + dyz)/2 − dz² is 0.00, with z along the axis of Vzz. These counts move charge from anions to cations, so they compare only between sites with like neighbours, and to about 0.03 electron. A positive imbalance makes Vzz more positive, but uneven p orbitals, which aren't counted, often outweigh it.", "At Mg and Sb, a coarser mesh of k-points may change the gradient by up to a quarter, or by 0.04 × 10²¹ V/m² where it is small."]}, "run_times": {"this_property": ["r²SCAN single point with electric field gradients (12 atoms, 1,323 k-points): 30 s on 16 vCPUs (Intel Xeon).", "r²SCAN single point with electric field gradients (12 atoms, 500 k-points): 63 s on 4 vCPUs (Intel Xeon).", "r²SCAN single point (12 atoms, 500 k-points): 62 s on 4 vCPUs (Intel Xeon).", "Together these used 16 vCPU-minutes."]}}